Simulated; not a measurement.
{"formula": "K3ScV2O8", "space_group": "P-3m1", "property": "electronic permittivity and Born charges", "method": {"name": "HSE06 perturbation theory, with the ions held, on the structure from r²SCAN", "program": "dft", "known_error": "In our tests of HSE06 on 19 crystals without moments, the electronic permittivity was typically 2% from the measured one, and at worst 35% too low."}, "notes": ["The indices and the reflectance, at normal incidence, hold well below the gap and above the vibrations, and the polarisability is by Clausius and Mossotti's relation. A single permittivity is a mean over directions, and the single index and the reflectance follow from the mean electronic permittivity. The principal indices are listed lowest first, and the birefringence is their spread.", "Tensors have x along a and y in the plane of a and b, and a Born tensor is that of the atom at its site's listed position, with a row for each direction of the field. An element's sites are numbered in the structure's order.", "The structure's stability wasn't tested in HSE06.", "The remaining notes are on the crystal's structure and ground state.", "In a chromate or an alkali metal's vanadate, the gap in r²SCAN can be too wide, as four were by 15 to 23% in our tests."], "values": {"electronic_permittivity": 3.19, "refractive_index": 1.79, "principal_refractive_indices": [1.778, 1.791, 1.791], "birefringence": 0.014, "reflectance_below_the_gap": 0.08, "electronic_polarisability_Å3_per_formula_unit": 21.5, "electronic_permittivity_tensor": [[3.21, 0, 0], [0, 3.21, 0], [0, 0, 3.16]], "born_charges_e": [{"site": "K1", "mean": 1.24}, {"site": "K2", "mean": 1.18, "tensor": [[1.13, 0, 0], [0, 1.13, 0], [0, 0, 1.29]]}, {"site": "Sc", "mean": 5.07, "tensor": [[5.43, 0, 0], [0, 5.43, 0], [0, 0, 4.37]]}, {"site": "V", "mean": 3.83, "tensor": [[3.82, 0, 0], [0, 3.82, 0], [0, 0, 3.85]]}, {"site": "O1", "mean": -1.58, "tensor": [[-0.73, 0, 0], [0, -0.73, 0], [0, 0, -3.29]]}, {"site": "O2", "mean": -2.2, "tensor": [[-3.19, 1.16, -1.17], [1.16, -1.85, 0.67], [-0.98, 0.57, -1.55]]}]}, "structure": {"cell": {"a": 5.755, "c": 7.422}, "sites": [["K", "1a", 0, 0, 0], ["K", "2d", "1/3", "2/3", 0.317], ["Sc", "1b", 0, 0, 0.5], ["V", "2d", "1/3", "2/3", 0.7502], ["O", "2d", "1/3", "2/3", 0.9718], ["O", "6i", 0.1704, 0.8296, 0.6681]], "relaxed_in": "r²SCAN", "starting_structure": "a measured one from the Crystallography Open Database"}, "ground_state": {"method": "r²SCAN", "program": "dft", "energy_above_hull_meV_per_atom": 0, "magnetic_order": "none"}, "run_times": {"this_property": ["HSE06 single point (14 atoms, 18 k-points): 8 s on 16 vCPUs (AMD EPYC).", "HSE06 DFPT permittivity and Born charges with their ground state (14 atoms, 18 k-points, further k-points of its own for the field's response): 34 s on 16 vCPUs (AMD EPYC).", "Together these used 11 vCPU-minutes."]}}